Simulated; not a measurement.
{"formula": "BaPbO3", "space_group": "Imma", "property": "effective masses", "method": {"name": "r²SCAN without spin–orbit coupling or phonons, as the bare bands' conductivity masses, averaged over each edge's carriers at 300 K", "program": "The DFT code and BoltzTraP2 26.3.1", "known_error": "In our tests against HSE06 with spin–orbit coupling, r²SCAN's mean masses were 8% off for the electrons of 12 semiconductors and 13% off for the holes of nine, which were mostly too light."}, "notes": ["A carrier's mass is the harmonic mean over directions.", "The distance to the next band is the least at one k-point, among the states within 0.1 eV of the edge.", "Spin–orbit coupling on its heavy atoms can change the masses markedly."], "caution": "The crystal's structure or ground state is in some doubt; see the notes after the results.", "values": {"electron_mass_mₑ": 0.52, "electron_masses_by_direction_mₑ": {"along a": 0.45, "along c": 0.5, "along b": 0.66}, "electron_density_of_states_mass_mₑ": 0.54, "effective_density_of_conduction_states_at_300_K_per_cm3": 9.9e+18, "conduction_bottom_at": "Γ", "distance_to_the_next_conduction_band_eV": 4.99, "hole_mass_mₑ": 0.88, "hole_masses_by_direction_mₑ": {"along a": 0.44, "along c": 0.99, "along b": 6.2}, "hole_density_of_states_mass_mₑ": 2.8, "effective_density_of_valence_states_at_300_K_per_cm3": 1.2e+20, "valence_top_at": "Γ", "distance_to_the_next_valence_band_eV": 0.01}, "structure": {"cell": {"a": 6.047, "b": 8.537, "c": 6.118}, "sites": [["Ba", "4e", 0, 0.25, 0.4953], ["Pb", "4a", 0, 0, 0], ["O", "4e", 0, 0.25, 0.9352], ["O", "8g", 0.25, 0.036, 0.25]], "relaxed_in": "r²SCAN", "starting_structure": "a measured one from the Crystallography Open Database"}, "ground_state": {"method": "r²SCAN", "program": "dft", "energy_above_hull_meV_per_atom": 0, "magnetic_order": "none"}, "notes_on_the_results": {"notes": ["The remaining notes are on the crystal's structure and ground state.", "In r²SCAN, a gap as narrow as this crystal's is often half the real one, or less."]}, "run_times": {"this_property": ["r²SCAN single point with band energies, 2 runs (10 atoms, 5×5×5 k-mesh): 12 s (bands at 64 k-points) and 15 s (bands at 99 k-points) on 4 vCPUs (AMD EPYC).", "r²SCAN single point with band energies, 4 runs (10 atoms, 5×5×5 k-mesh): from 7 s (bands at 320 k-points) to 11 s (bands at 285 k-points) on 16 vCPUs (AMD EPYC), summing to 37 s.", "BoltzTraP2, band interpolation and Boltzmann transport (10 atoms, 5 bands, 673 irreducible k-points): 36 s on 4 vCPUs (AMD EPYC).", "Together these used 14 vCPU-minutes."]}}